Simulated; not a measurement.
{"formula": "MgHfNi2Bi2", "space_group": "I-42d", "property": "Seebeck coefficient against doping and temperature", "of": {"carriers": "holes"}, "method": {"name": "Boltzmann equation at a constant relaxation time, on HSE06's bands with spin–orbit coupling, as our own script fitted them to its levels and r²SCAN's", "program": "The DFT code and BoltzTraP2 26.3.1", "known_error": "In our tests on 16 doped crystals with gaps under 1 eV in r²SCAN, it missed 66 measured coefficients by 20 μV/K in the median, and nine in ten by under 70."}, "notes": ["BoltzTraP2 interpolated the bands from 314 k-points that symmetry leaves distinct, and misses further points near the edges by about 3 meV.", "In an intermetallic compound of a transition metal, HSE06 can make the gap far too wide.", "The undoped values hang on the gap, and the coefficient above all on the assumption that electrons and holes have the same relaxation time.", "Each mass is that of one parabolic band with as many holes and the same conductivity or Seebeck coefficient. Those are of the holes alone, and count the undoped crystal's own among them.", "The values without an axis are for grains of all orientations side by side.", "While one sign of carrier conducts, the coefficient depends on how the relaxation time changes with energy, and not on its length. The second set of values has scattering in proportion to the density of states, which in doped crystals missed measurements by more, nearly always falling short, and sometimes had the wrong sign.", "Doping only moves the Fermi level in the static crystal's bands, which is crude at 10²¹ per cm³. Phonon drag and polarons are left out, and whether the crystal can be so doped or so heated isn't calculated.", "The remaining notes are on the crystal's structure and ground state.", "The ground state's two gaps alone don't show whether spin–orbit coupling has inverted the bands.", "Without spin–orbit coupling, the gap in r²SCAN of a compound of Pb, Bi or Po can be far wider than the real one, as it is in PbTe and Bi₂Te₃."], "caution": "Some of these results are doubtful; see the notes after them.", "values": {"net_doping_per_cm3": [1e+18, 1e+19, 1e+20, 1e+21], "seebeck_coefficient_microvolt_per_K": {"300 K": [330, 159, 55, null], "600 K": [74, 192, 118, null], "900 K": [29, 76, 162, null]}, "seebeck_coefficient_with_scattering_by_density_of_states_microvolt_per_K": {"300 K": [290, 109, -2, null], "600 K": [218, 165, 29, null], "900 K": [151, 143, 67, null]}, "seebeck_coefficient_by_axis_microvolt_per_K": {"a": {"300 K": [346, 178, 58, null], "600 K": [35, 191, 122, null], "900 K": [3, 56, 163, null]}, "c": {"300 K": [316, 139, 50, null], "600 K": [136, 192, 111, null], "900 K": [77, 112, 159, null]}}, "conductivity_over_relaxation_time_1e18_per_ohm_m_s": {"300 K": [0.1, 0.97, 7.5, null], "600 K": [0.61, 1.1, 6.9, null], "900 K": [2.3, 2.5, 6.6, null]}, "conductivity_over_relaxation_time_by_axis_1e18_per_ohm_m_s": {"a": {"300 K": [0.073, 0.76, 7.2, null], "600 K": [0.56, 0.93, 6.7, null], "900 K": [2.3, 2.4, 6.4, null]}, "c": {"300 K": [0.16, 1.4, 7.9, null], "600 K": [0.7, 1.3, 7.5, null], "900 K": [2.4, 2.7, 7.2, null]}}, "undoped_seebeck_coefficient_microvolt_per_K": {"300 K": 118, "600 K": 43, "900 K": 23}, "undoped_seebeck_coefficient_with_scattering_by_density_of_states_microvolt_per_K": {"300 K": 436, "600 K": 223, "900 K": 152}, "undoped_seebeck_coefficient_by_axis_microvolt_per_K": {"a": {"300 K": -31, "600 K": -1, "900 K": -3}, "c": {"300 K": 319, "600 K": 115, "900 K": 73}}, "undoped_conductivity_over_relaxation_time_1e18_per_ohm_m_s": {"300 K": 0.019, "600 K": 0.59, "900 K": 2.3}, "undoped_conductivity_over_relaxation_time_by_axis_1e18_per_ohm_m_s": {"a": {"300 K": 0.016, "600 K": 0.55, "900 K": 2.3}, "c": {"300 K": 0.024, "600 K": 0.66, "900 K": 2.4}}, "undoped_carriers_of_each_sign_per_cm3": {"300 K": 1.3e+17, "600 K": 4.6e+18, "900 K": 2.1e+19}, "fermi_level_below_the_valence_band_top_eV": {"300 K": [-0.04, 0.04, 0.2, null], "600 K": [-0.05, 0.0, 0.17, null], "900 K": [-0.02, 0.0, 0.14, null]}, "conductivity_mass_in_electron_masses": {"300 K": [0.28, 0.29, 0.38, null], "600 K": [0.32, 0.33, 0.41, null], "900 K": [0.39, 0.39, 0.44, null]}, "seebeck_mass_in_electron_masses": {"300 K": [0.3, 0.31, 0.4, null], "600 K": [0.35, 0.36, 0.48, null], "900 K": [0.46, 0.47, 0.56, null]}, "highest_power_factor_over_relaxation_time_1e10_W_per_m_K2_s": {"300 K": 4.3, "600 K": 15, "900 K": 30}, "doping_at_that_power_factor_per_cm3": {"300 K": 5e+20, "600 K": 6e+20, "900 K": 1e+21}, "seebeck_coefficient_at_that_power_factor_microvolt_per_K": {"300 K": 40, "600 K": 72, "900 K": 82}, "with_a_coefficient_of_at_least_100_microvolt_per_K": {"highest_power_factor_over_relaxation_time_1e10_W_per_m_K2_s": {"300 K": 2.6, "600 K": 12, "900 K": 30}, "doping_at_that_power_factor_per_cm3": {"300 K": 2e+19, "600 K": 2e+20, "900 K": 6e+20}, "seebeck_coefficient_at_that_power_factor_microvolt_per_K": {"300 K": 113, "600 K": 101, "900 K": 101}}, "gap_of_these_bands_eV": 0.26}, "structure": {"cell": {"a": 6.198, "c": 12.408}, "sites": [["Mg", "4a", 0, 0, 0], ["Hf", "4b", 0, 0, 0.5], ["Ni", "8d", 0.2671, 0.25, 0.125], ["Bi", "8c", 0, 0, 0.2448]], "relaxed_in": "r²SCAN", "starting_structure": "a calculated one from the Open Quantum Materials Database"}, "ground_state": {"method": "r²SCAN", "program": "dft", "energy_above_hull_meV_per_atom": 0, "magnetic_order": "none"}, "notes_on_the_results": {"notes": ["The bands are r²SCAN's, corrected by a fit to HSE06's own levels at 47 k-points. Near the edges the fit misses a point that is left out of it by about 9 meV, on average.", "The bands have a gap of 0.26 eV, against a gap of 0.21 eV in r²SCAN with spin–orbit coupling. HSE06 was made self-consistent on a thin k-mesh, which can widen a narrow gap by about 0.05 eV.", "Within 0.3 eV of their top, the valence bands have maxima at a point near k = (0.04, 0.01, 0) (one valley, in one spin–orbit branch) and at Γ (one valley, 0.24 eV lower). Here k is in the reciprocal axes of the conventional cell. Valleys with a barrier of under 15 meV between them count as one. Where the coupling parts the spins, a valley that is named for a point may lie beside it.", "The undoped crystal's own electrons and holes change the coefficient by 10 μV/K or more up to 10¹⁹ per cm³ at 600 K and up to 10²⁰ at 900 K, and the second set's often at heavier doping and lower temperature too. Those values hang on the gap, and on giving electrons and holes the same relaxation time.", "A null Seebeck coefficient at one doping is where the Fermi level would lie over 0.5 eV beyond the gap, which wasn't calculated.", "The highest power factor is sought among the dopings of 10¹⁷ to 10²¹ per cm³ that give the coefficient the carriers' own sign, and leave the Fermi level within 0.5 eV of the gap. At 900 K it is still rising at one of those limits. At 300, 600 and 900 K its coefficient is under 100 μV/K in size, so the carriers' own conduction of heat would leave a poor thermoelectric."]}, "run_times": {"this_property": ["r²SCAN+SOC single point with band energies, 10 runs (12 atoms, 75 k-points): from 21 s (bands at 9 k-points) to 96 s (bands at 61 k-points) on 16 vCPUs (Intel Xeon), summing to 9.6 min.", "Gaussian-process model of a hybrid's correction to the bands, 4 runs: 2 to 3 s each on 4 vCPUs (AMD EPYC), summing to 9 s.", "HSE06+SOC single point with band energies, 6 runs (12 atoms, 16 k-points, light settings): from 61 s to 3.5 min (both of those: bands at 6 k-points) on 32 vCPUs, summing to 14 min.", "BoltzTraP2, band interpolation and Boltzmann transport (12 atoms, 20 bands, 314 irreducible k-points): 13 s on 4 vCPUs (AMD EPYC).", "BoltzTraP2, band interpolation and search for valleys (12 atoms, 20 bands, 314 irreducible k-points): 11 s on 4 vCPUs (AMD EPYC).", "Together these used 10 vCPU-hours."]}}